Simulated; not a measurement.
{"defect": "a vacancy of O", "place": "6.2 Å into the amorphous SiO₂ from interface 2, monoclinic ZrO₂(001) over amorphous SiO₂", "stack": "monoclinic ZrO₂(001) on amorphous SiO₂", "series": ["the O vacancy in a stack of monoclinic ZrO₂(001) on amorphous SiO₂, by its depth at interface 2, monoclinic ZrO₂(001) over amorphous SiO₂"], "model": "The clean cell has 267 atoms and is 11.6 × 11.7 Å in the plane. It repeats 13 Å of monoclinic ZrO₂ and 14 Å of amorphous SiO₂, with no vacuum. The periodic stack has 13 Å of monoclinic ZrO₂(001), at its own lattice, and 14 Å of amorphous SiO₂, with two abrupt interfaces and no hydrogen. The glass was melted and quenched between the crystal's faces, with springs to keep the crystal whole, on the learned potential NEP89, and then annealed on the learned potential PET-MAD, while a restraint kept the layers from polarising along the normal. This one was chosen from 8 that r²SCAN relaxed, by their energies, gaps, built-in fields and odd coordinations. It was made with Hf, of which Zr then replaced all. r²SCAN aged it by keeping whichever of 419 local disturbances lowered it, and relaxed its atoms and its period. It is one model of many possible local structures.", "method": "Plane-wave PAW DFT in our DFT code, with waves that fade out about a cutoff of 510 eV and end at 561, the one k-point (¼, ¼, ¼) and 0.01 eV of Gaussian smearing. The meta-GGA r²SCAN and the screened hybrid HSE06 each relaxed all the atoms, at a fixed lattice. The learned potential PET-MAD, which knows no charge, relaxed 48 starts near this site and proposed 12 forms. Rough neutral single points, and then the relaxed states' orbitals, suggested which charges could be stable with the Fermi level between about -0.6 and 6.8 eV on HSE06's scale below. No charge past ±4 was tried, nor past ±2 in a cell that differs from the clean one only by an O atom or an added H. r²SCAN relaxed the likeliest forms, and some that were built by rule, with the charge +2, +1 or 0. In each charge that it held, it also relaxed any new form among the lowest two that another learned potential found from those forms and 32 or more distortions. That search had two rounds, whose starts and forms are counted together, repeats included. The second had more and other distortions, and handed up to twice as many forms to r²SCAN. In the end each charge's Gaussian was moved across the layers from the defect's centre, by its fitted dipole over that charge and by 4 Å at most. The dipole was fitted again there, and that correction is the one used unless it gave a lower energy. The forms were then ranked again. HSE06 relaxed the lowest of them and further starts, with the charge +2, +1 or 0. Each charge's lowest state was then solved again, in every functional, with a free spin and a search for lower electronic states. A charge counts only if it stays at the defect. Its periodic images are removed by this study's own solution of Komsa and Pasquarello's model, with a Gaussian charge and a fitted dipole between layers of calculated permittivity, lined up at the far atoms. As a check, HSE06 relaxed each state again in a cell of twice the area, without that search. A layer's band edges are calculated apart, in the same functional on a k-mesh, and lined up by the potential at its inner atoms. They are the bulk material's, and lack a thin layer's confinement, though a monolayer's are those of the lone sheet. A crystal's have r²SCAN's shift from spin–orbit coupling, which nothing else has, and a glass's lie in the tails of its bands. No energy has vibrations or temperature.", "known_errors": "Against 10 measured levels of dangling bonds at Si and SiC under SiO₂, HSE06 was 0.58 eV off on average (28% of the gap). That failed our check, as it did no better between like cases than predicting no change. On Si its +1/0 levels were on average 0.31 eV too low (28%), and its 0/−1 levels 0.13 eV too high (12%). On SiC those of a C adatom over a second-layer C, which may not be the measured centre, were 2.01 eV too high (62%). Against 46 measured levels of main-group defects in bulk crystals, placed in the middle of such stacks' channels, HSE06 gave a value for 43, and was 0.13 eV off on average (7% of the gap). That missed our marks, but beat predicting no change between like cases. Against 24 measured levels of transition metals placed likewise, HSE06 was 0.18 eV off on average (13% of the gap). That passed our check. Against 9 measured levels in insulators, which are less surely assigned, HSE06 gave a value for 7, and was 0.54 eV off on average (8% of the insulator's calculated gap), mostly too low. That missed our marks, but beat predicting no change between like cases. Against 36 measured valence offsets at insulators, HSE06 was 0.73 eV off on average (36% of their size), mostly too low. That missed our marks, but beat predicting no change between like cases. HSE06's isotropic hyperfine couplings were a median of 22% from 9 measured ones. That missed our marks, but beat predicting no change between like cases. A 4×4 k-mesh moved r²SCAN's formation energies of seven defects by up to 0.03 eV (about 1%) in a stack on Si that is 12 Å wide, and a Si vacancy's by 0.18 eV (about 5%) in one of 11 Å. The search for forms had one round unless the method says two, and it can miss a lower one, above all in a glass. After one round, a harder search put some charge over 0.1 eV lower in r²SCAN in 18 of 70 random defects, by 0.55 eV on average (19% of those formation energies) and up to 1.3. After two, a third round did so in 8 of 50 others, by 0.47 eV on average (23% of those formation energies) and up to 1.0. A state with fewer than two unpaired electrons had our DFT code's light search for lower electronic states, and its standard one lowered none of 180 such states. In 139 defects, VASP's r²SCAN levels on the same structures differed by 0.02 eV on average (0.8% of the first layer's HSE06 gap).", "notes": ["In HSE06 these atoms have left their sites in the clean stack, by up to 1.7 Å: in charge +2 and +1, O216 and O234. The energies and levels of such a charge include that rearrangement.", "In HSE06's charge +2 and +1 the stack has rebonded well beyond the defect, and an atom over 5 Å away has moved by over 1 Å. Its energy and levels include that rearrangement.", "The defect may have further levels in its own layer's wider gap, since a charge whose orbital lies in the bands of monoclinic ZrO₂ can't be kept on it here."], "conventions": "Edges, levels and orbitals count from each functional's own valence edge of monoclinic ZrO₂, where that layer comes nearest to the defect. A formation energy has the Fermi level there, and exchanges atoms with O₂ molecules. Atoms keep their numbers in the clean stack. The near atoms' places count from the defect's centre, with z across the layers. Each is at its periodic image nearest that, so a bond may cross the cell's edge. An IAO charge is an atom's charge in our DFT code's intrinsic atomic orbitals. A distortion includes any shift of whole layers against each other, which so small a cell can exaggerate.", "the_site_in_the_clean_stack_in_HSE06": {"atoms": [{"atom": "O247", "bonds_angstrom": ["Si 1.630", "Si 1.631"], "bond_angles_degrees": [129.8], "iao_charge": -0.94}], "distances_between_its_neighbours_angstrom": [2.95]}, "band_edges_eV": {"HSE06": {"monoclinic ZrO₂": {"valence": 0.0, "conduction": 5.21}, "amorphous SiO₂": {"valence": -0.61, "conduction": 6.87}}, "TASK": {"monoclinic ZrO₂": {"valence": 0.0, "conduction": 4.91}, "amorphous SiO₂": {"valence": -0.52, "conduction": 7.98}}, "r²SCAN": {"monoclinic ZrO₂": {"valence": 0.0, "conduction": 4.15}, "amorphous SiO₂": {"valence": -0.46, "conduction": 5.91}}, "G₀W₀ from HSE06, in the bulk crystal, on HSE06's scale, with no like correction to the defect's levels": {"known_error": "G₀W₀'s edges aren't shown to be better than the hybrids'. It has no vertex terms or vibrations, its gap of Si is 1.41 eV, or 26% over the 1.12 measured at room temperature, and a start from r²SCAN made seven crystals' gaps 6 to 15% narrower.", "monoclinic ZrO₂": {"valence": -0.73, "conduction": 5.27}}}, "lowest held charges as the Fermi level rises through the gap of monoclinic ZrO₂": {"HSE06": ["+2", "0"], "TASK": ["+2", "0"], "r²SCAN": ["+2", "0"]}, "charge_transition_levels": [{"charges": "+2/+1", "eV": {"HSE06": 3.19, "TASK": 2.71, "r²SCAN": 2.38}, "against monoclinic ZrO₂": {"in the gap": ["HSE06", "HISS", "TASK", "r²SCAN"]}, "in_HSE06": {"both_charges_can_be_the_lowest": false, "mass_weighted_distortion_angstrom_root_u": 3.1, "from the edges of monoclinic ZrO₂, eV": {"over_valence": 3.19, "under_conduction": 2.01}, "from the edges of amorphous SiO₂, eV": {"over_valence": 3.8, "under_conduction": 3.67}, "at the fixed atoms of charge +2": {"vertical_level_eV": 5.25, "relaxation_energy_eV": 2.06}, "at the fixed atoms of charge +1": {"vertical_level_eV": 0.81, "relaxation_energy_eV": 2.39}, "eV in a cell of twice the area": 3.05}}, {"charges": "+2/0", "eV": {"HSE06": 2.65, "TASK": 2.38, "r²SCAN": 1.9}, "against monoclinic ZrO₂": {"in the gap": ["HSE06", "HISS", "TASK", "r²SCAN"]}, "in_HSE06": {"both_charges_can_be_the_lowest": true, "mass_weighted_distortion_angstrom_root_u": 17.8, "note": "The two charges differ in their bonds, so the distortion and any relaxation energy include that rebonding, which may have a barrier.", "from the edges of monoclinic ZrO₂, eV": {"over_valence": 2.65, "under_conduction": 2.56}, "from the edges of amorphous SiO₂, eV": {"over_valence": 3.25, "under_conduction": 4.22}, "eV in a cell of twice the area": 2.58}}, {"charges": "+1/0", "eV": {"HSE06": 2.1, "TASK": 2.05, "r²SCAN": 1.41}, "against monoclinic ZrO₂": {"in the gap": ["HSE06", "HISS", "TASK", "r²SCAN"]}, "in_HSE06": {"both_charges_can_be_the_lowest": false, "mass_weighted_distortion_angstrom_root_u": 18.4, "note": "The two charges differ in their bonds, so the distortion and any relaxation energy include that rebonding, which may have a barrier.", "from the edges of monoclinic ZrO₂, eV": {"over_valence": 2.1, "under_conduction": 3.11}, "from the edges of amorphous SiO₂, eV": {"over_valence": 2.7, "under_conduction": 4.77}, "at the fixed atoms of charge 0": {"vertical_level_eV": 0.07}, "eV in a cell of twice the area": 2.11}}], "U = E(q+1) + E(q−1) − 2E(q), in eV, by q": {"+1": {"HSE06": -1.1, "TASK": -0.66, "r²SCAN": -0.97}}, "charge_states": [{"charge": "+2", "formation_energy_eV": {"HSE06": 0.3, "r²SCAN": 1.96}, "in_HSE06": {"net_spin_moment_mu_B": 0, "atoms": [{"atom": "Si158", "bonds_angstrom": {"O254": 1.547, "O220": 1.55, "O228": 1.553}, "bond_angles_degrees": [117.3, 121.3, 121.4], "iao_charge": 1.94, "iao_charge_in_the_clean_stack": 1.85}, {"atom": "Si174", "bonds_angstrom": {"O216": 1.621, "O190": 1.628, "O263": 1.635, "O195": 1.659}, "bond_angles_degrees": [102.1, 105.6, 108.9, 111.7, 113.4, 115.3], "iao_charge": 1.84, "iao_charge_in_the_clean_stack": 1.83}, {"atom": "Zr3", "bonds_angstrom": {"O204": 1.958, "O125": 1.964, "O207": 2.019, "O113": 2.252, "O243": 2.266}, "iao_charge": 1.7, "iao_charge_in_the_clean_stack": 1.7}, {"atom": "O234", "bonds_angstrom": {"Si187": 1.608, "Si164": 1.619}, "bond_angles_degrees": [127.2], "iao_charge": -0.92, "iao_charge_in_the_clean_stack": -0.89}, {"atom": "Zr8", "bonds_angstrom": {"O143": 1.991, "O126": 2.034, "O113": 2.087, "O95": 2.161, "O212": 2.206, "O102": 2.218}, "iao_charge": 1.62, "iao_charge_in_the_clean_stack": 1.65}, {"atom": "Si187", "bonds_angstrom": {"O243": 1.602, "O234": 1.608, "O212": 1.635, "O239": 1.658}, "bond_angles_degrees": [99.8, 101.4, 105.3, 112.2, 117.6, 120.3], "iao_charge": 1.74, "iao_charge_in_the_clean_stack": 1.75}, {"atom": "O216", "bonds_angstrom": {"Si174": 1.621, "Si164": 1.629}, "bond_angles_degrees": [146.1], "iao_charge": -0.92, "iao_charge_in_the_clean_stack": -0.91}], "distances_across_the_defect_angstrom": {"Si158–Si174": 4.43}, "new_bonds_angstrom": {"Si174–O216": 1.62, "Si187–O234": 1.61}, "broken_bonds_angstrom": {"Zr3–O234": 3.15, "Zr8–O234": 3.48, "Si187–O216": 3.32}, "largest_move_of_a_host_atom_angstrom": {"within 5 Å": 1.74, "beyond": 1.66}, "localised_orbitals": [{"eV": 4.73, "spin": "both", "filling": 0.0, "share_on_the_near_atoms": 0.87, "largest_shares": {"Si158": 0.43, "O228": 0.12, "O220": 0.12, "O254": 0.11}}], "included_correction_for_periodic_images_eV": 0.34, "near_atoms_angstrom": {"Si158": [-1.47, -1.55, 0.2], "O220": [-0.93, -1.36, 1.64], "O190": [-0.37, 2.34, 0.76], "O254": [-0.69, -2.52, -0.72], "Si174": [0.82, 1.91, 1.78], "O228": [-2.7, -0.76, -0.31], "O195": [0.18, 0.71, 2.73], "O263": [2.21, 1.43, 1.06], "O213": [-2.35, 1.72, -0.85], "Si162": [-1.24, 2.86, -0.53], "Si177": [-0.8, -0.55, 3.09], "Si170": [-3.24, 0.48, -1.32], "O235": [-0.2, 3.09, -1.75], "O136": [1.71, 1.66, -2.86], "O215": [0.71, -0.62, -3.77], "O225": [2.28, 3.15, -0.82], "Si183": [3.25, 2.28, 0.11], "O216": [1.3, 3.21, 2.61], "Si164": [2.43, 3.84, 3.6], "O239": [-0.33, 2.51, 5.31], "O234": [2.45, 2.83, 4.86], "Si187": [1.23, 2.49, 5.86], "O207": [4.3, 0.02, 5.29], "O243": [1.77, 1.13, 6.5], "O212": [1.21, 3.72, 6.94], "Zr3": [3.99, 1.08, 6.99], "O204": [-5.74, 1.75, 6.8], "O125": [4.16, -0.51, 8.13], "O143": [4.44, 5.25, 6.49], "Zr8": [3.01, 4.68, 7.76], "O113": [3.71, 2.82, 8.39], "O126": [1.84, -5.25, 8.07], "O95": [1.94, 4.32, 9.6], "O102": [4.66, 5.42, 9.04]}}, "change of HSE06's formation energy in a cell of twice the area, eV": 0.14}, {"charge": "+1", "formation_energy_eV": {"HSE06": 3.5, "r²SCAN": 4.34}, "in_HSE06": {"net_spin_moment_mu_B": 1, "atoms": [{"atom": "Si158", "bonds_angstrom": {"O228": 1.619, "O220": 1.63, "O254": 1.634}, "bond_angles_degrees": [106.2, 110.1, 110.7], "iao_charge": 1.41, "iao_charge_in_the_clean_stack": 1.85}, {"atom": "Si174", "bonds_angstrom": {"O190": 1.622, "O216": 1.634, "O263": 1.639, "O195": 1.649}, "bond_angles_degrees": [101.0, 107.7, 107.9, 111.6, 113.0, 115.5], "iao_charge": 1.84, "iao_charge_in_the_clean_stack": 1.83}, {"atom": "Zr3", "bonds_angstrom": {"O204": 1.956, "O125": 1.967, "O207": 2.011, "O243": 2.263, "O113": 2.273}, "iao_charge": 1.7, "iao_charge_in_the_clean_stack": 1.7}, {"atom": "O234", "bonds_angstrom": {"Si187": 1.607, "Si164": 1.626}, "bond_angles_degrees": [126.5], "iao_charge": -0.92, "iao_charge_in_the_clean_stack": -0.89}, {"atom": "Zr8", "bonds_angstrom": {"O143": 1.989, "O126": 2.035, "O113": 2.088, "O95": 2.163, "O212": 2.198, "O102": 2.223}, "iao_charge": 1.62, "iao_charge_in_the_clean_stack": 1.65}, {"atom": "Si187", "bonds_angstrom": {"O243": 1.604, "O234": 1.607, "O212": 1.638, "O239": 1.656}, "bond_angles_degrees": [99.7, 100.7, 105.1, 111.8, 117.6, 121.7], "iao_charge": 1.74, "iao_charge_in_the_clean_stack": 1.75}, {"atom": "O216", "bonds_angstrom": {"Si164": 1.619, "Si174": 1.634}, "bond_angles_degrees": [146.9], "iao_charge": -0.93, "iao_charge_in_the_clean_stack": -0.91}], "distances_across_the_defect_angstrom": {"Si158–Si174": 4.83}, "new_bonds_angstrom": {"Si174–O216": 1.63, "Si187–O234": 1.61}, "broken_bonds_angstrom": {"Zr3–O234": 3.12, "Zr8–O234": 3.46, "Si187–O216": 3.3}, "largest_move_of_a_host_atom_angstrom": {"within 5 Å": 1.71, "beyond": 1.63}, "hirshfeld_spins": {"Si158": 0.68}, "hyperfine_couplings_MHz": [{"atom": "Si158", "isotope": "Si-29", "isotropic": -1147.6, "principal_values": [-1262.8, -1090.1, -1089.8]}, {"atom": "O228", "isotope": "O-17", "isotropic": -104.6, "principal_values": [-121.3, -96.9, -95.6]}, {"atom": "O220", "isotope": "O-17", "isotropic": -73.0, "principal_values": [-94.1, -63.0, -61.9]}, {"atom": "O254", "isotope": "O-17", "isotropic": -45.7, "principal_values": [-72.7, -32.7, -31.6]}], "localised_orbitals": [{"eV": 2.18, "spin": "up", "filling": 1.0, "share_on_the_near_atoms": 0.93, "largest_shares": {"Si158": 0.62, "O254": 0.1}}], "included_correction_for_periodic_images_eV": 0.04, "near_atoms_angstrom": {"O220": [-0.91, -1.32, 1.6], "O190": [-0.36, 2.37, 0.77], "Si158": [-1.8, -1.92, 0.37], "O254": [-0.72, -2.47, -0.73], "Si174": [0.81, 1.89, 1.78], "O263": [2.21, 1.43, 1.07], "O228": [-2.73, -0.77, -0.28], "O195": [0.18, 0.73, 2.77], "O213": [-2.36, 1.73, -0.85], "Si162": [-1.24, 2.83, -0.53], "Si177": [-0.8, -0.58, 3.02], "Si170": [-3.21, 0.42, -1.26], "O235": [-0.19, 3.04, -1.75], "O136": [1.75, 1.67, -2.89], "O215": [0.73, -0.62, -3.78], "Si183": [3.26, 2.26, 0.11], "O225": [2.29, 3.13, -0.82], "O216": [1.31, 3.19, 2.63], "Si164": [2.43, 3.83, 3.6], "O239": [-0.34, 2.53, 5.32], "O234": [2.46, 2.83, 4.88], "Si187": [1.23, 2.5, 5.86], "O207": [4.31, 0.01, 5.29], "O243": [1.77, 1.13, 6.51], "O212": [1.21, 3.72, 6.95], "Zr3": [3.98, 1.08, 6.96], "O204": [-5.74, 1.76, 6.79], "O125": [4.16, -0.5, 8.13], "O143": [4.44, 5.25, 6.49], "Zr8": [3.01, 4.68, 7.75], "O113": [3.71, 2.82, 8.39], "O126": [1.84, -5.25, 8.07], "O95": [1.94, 4.33, 9.6], "O102": [4.66, 5.43, 9.04]}}, "change of HSE06's formation energy in a cell of twice the area, eV": -0.01, "higher_forms_without_the_electronic_search": {"r²SCAN": [{"eV_higher": 0.83, "net_spin_moment_mu_B": 1}]}}, {"charge": "0", "formation_energy_eV": {"HSE06": 5.59, "r²SCAN": 5.76}, "in_HSE06": {"net_spin_moment_mu_B": 0, "atoms": [{"atom": "Si158", "bonds_angstrom": {"O254": 1.622, "O228": 1.638, "O220": 1.643, "Si174": 2.432}, "bond_angles_degrees": [94.4, 107.4, 107.9, 109.1, 109.4, 126.4], "iao_charge": 1.38, "iao_charge_in_the_clean_stack": 1.85}, {"atom": "Si174", "bonds_angstrom": {"O190": 1.649, "O263": 1.656, "O195": 1.661, "Si158": 2.432}, "bond_angles_degrees": [90.6, 106.3, 108.6, 109.8, 110.1, 129.4], "iao_charge": 1.38, "iao_charge_in_the_clean_stack": 1.83}], "distances_across_the_defect_angstrom": {"Si158–Si174": 2.43}, "new_bonds_angstrom": {"Si158–Si174": 2.43}, "largest_move_of_a_host_atom_angstrom": {"within 5 Å": 0.3, "beyond": 0.2}, "localised_orbitals": [{"eV": 0.47, "spin": "both", "filling": 1.0, "share_on_the_near_atoms": 0.96, "largest_shares": {"Si158": 0.25, "Si174": 0.24, "O190": 0.1, "O228": 0.09}}], "included_correction_for_periodic_images_eV": 0.0, "near_atoms_angstrom": {"Si174": [0.27, 0.88, 1.0], "Si158": [-1.0, -1.01, 0.13], "O254": [-0.44, -2.18, -0.84], "O190": [-0.57, 2.23, 0.59], "O263": [1.89, 1.2, 0.88], "O228": [-2.44, -0.47, -0.44], "O195": [-0.1, 0.43, 2.56], "O220": [-1.28, -1.66, 1.61], "Si177": [-1.06, -0.84, 2.99], "Si162": [-1.31, 2.93, -0.69], "O213": [-2.57, 2.03, -1.15], "Si170": [-3.24, 0.58, -1.39], "O235": [-0.2, 3.06, -1.86], "Si183": [3.06, 2.13, 0.19], "O136": [1.75, 1.69, -2.92], "O215": [0.67, -0.59, -3.81], "O225": [2.26, 3.11, -0.8]}}, "change of HSE06's formation energy in a cell of twice the area, eV": 0.0, "higher_forms_without_the_electronic_search": {"r²SCAN": [{"eV_higher": 2.9, "net_spin_moment_mu_B": 0, "new_bonds_angstrom": {"Si174–O216": 1.65, "Si187–O234": 1.61}, "broken_bonds_angstrom": {"Zr3–O234": 3.08, "Zr8–O234": 3.41, "Si187–O216": 3.28}}]}}], "to_add_to_HSE06's_formation_energies_eV": {"with O from amorphous SiO₂ that is in equilibrium with the element Si": -4.29}, "agreement_of_the_functionals": {"formation_energies_of_one_sign": "2 of 3"}, "run_times": ["r²SCAN relaxation in our DFT code, 16 runs (266 to 267 atoms): 86 to 1,964 s each on 16 vCPUs (AMD EPYC, Intel Xeon, Intel Xeon 6975P-C).", "search of the defect's forms with the learned potential PET-MAD, 2 runs (266 atoms): 320 to 408 s each on 16 vCPUs (AMD EPYC).", "r²SCAN single point with a search for lower states in our DFT code, 4 runs (266 to 267 atoms): 264 to 602 s each on 16 vCPUs (AMD EPYC, AMD EPYC 9755, Intel Xeon).", "r²SCAN rough single points on the proposed forms in our DFT code, 2 runs (266 atoms): 120 to 160 s each on 16 vCPUs (Intel Xeon).", "relaxations with a learned potential, and not DFT, 6 runs (266 atoms): 7 to 12 s each on one shared H100.", "HSE06 relaxation in our DFT code, 3 runs (266 to 267 atoms): 533 to 676 s each on 16 vCPUs (AMD EPYC, Intel Xeon 6975P-C).", "HSE06 single point with a search for lower states in our DFT code, 7 runs (266 to 267 atoms): 696 to 4,667 s each on 32 vCPUs (AMD EPYC, Intel Xeon).", "HSE06 relaxation in our DFT code (266 atoms): 572 s on 32 vCPUs (AMD EPYC).", "HISS single point with a search for lower states in our DFT code, 3 runs (266 atoms): 745 to 1,706 s each on 32 vCPUs (AMD EPYC, Intel Xeon).", "HISS single point with a search for lower states in our DFT code (267 atoms): 72 s on one H100.", "TASK single point with a search for lower states in our DFT code, 4 runs (266 to 267 atoms): 221 to 462 s each on 16 vCPUs (AMD EPYC, Intel Xeon).", "HSE06 relaxation in our DFT code (534 atoms): 2,003 s on 60 vCPUs (Intel Xeon).", "HSE06 relaxation in our DFT code, 3 runs (533 atoms): 49 to 104 s each on one H100."]}